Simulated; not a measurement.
{"series": "the step X–H → H in one of that atom's back bonds, in a cell of charge +1 (X is the site's own atom), at the dangling bonds in a stack of HfO₂/SiO₂ on Si₀.₇₅Ge₀.₂₅(001)", "what_changes": "the site", "about": "These values are gathered from the members' own records, and the series may have further members that aren't given here. A pair of members is compared in the methods that have both. The methods disagree on it if two put it in opposite orders, each by more than any stated margin, and it's otherwise too close to tell if one is within that margin. Signs are counted likewise. A percentage is null where the mean size is within the margin. Agreement between methods doesn't show that they're right.", "quantities": [{"quantity": "the reverse barrier, in eV", "methods_and_checks": ["Plane-wave PAW DFT, with waves that fade out about a cutoff of 510 eV and end at 561, the one k-point (¼, ¼, ¼) and 0.01 eV of Gaussian smearing. A learned potential proposed each route, and r²SCAN and HSE06 each relaxed its ends and its elastic band, unless a member's note says otherwise. The other hybrids are single points on HSE06's path, and the other functionals on r²SCAN's. Each member has its own lowest route, so the partner atoms can differ, as well as what the series changes. A route has a start and an end. Each is this route's own local minimum, with the reactants or the products side by side, and their lowest form can lie well under it. Against 10 measured activation energies of H₂'s reaction with dangling bonds and of the H's loss, with zero-point terms, HSE06 was 0.35 eV off on average (16% of their size). That missed our marks, but beat predicting no change between like cases. The others' mean misses were: HISS 0.36 eV (17%), r²SCAN 0.39 eV (18%). At the Si and Ge of a channel, its barriers counted from H₂ in the gas were on average 0.33 eV too low (21%), and its energies to free an H atom 0.48 eV too high (18%). Some of the measured barriers count from H₂ dissolved in the oxide, which could move that first error by 0.1 eV (6%) either way. Those are all in Si, SiGe, SiC or SiO₂, and no other material's, passivant's or step's energy was checked. For HfO₂/SiO₂ on Si₀.₇₅Ge₀.₂₅(001), the HSE06 barrier for holes from amorphous HfO₂ into amorphous SiO₂, as a mean over its interfaces, is 0.54 eV (53%) under the median of 2 laboratories' measurements. "], "members": [{"member": "a dangling bond on Si, backed by one Ge, one O and one Si, at H102, 0.6 Å into the Si₀.₇₅Ge₀.₂₅ from interface 1, the upper (001) face of Si₀.₇₅Ge₀.₂₅ under SiO₂", "note": "In HSE06 and r²SCAN the end lies under 0.03 eV below the top, and so is hardly a minimum.", "HSE06": 0.02, "HISS": 0.05, "r²SCAN": 0.0}, {"member": "a dangling bond on Si, backed by two Ge and one O, at H114, 0.4 Å into the Si₀.₇₅Ge₀.₂₅ from interface 4, the lower (001) face of Si₀.₇₅Ge₀.₂₅ under SiO₂", "note": "The hybrids' values are single points on r²SCAN's path. In HSE06, HISS and r²SCAN throughout the step a carrier stays in the stack's own bands, or on atoms further from the site, so the reacting atoms have another charge than the cell's, and the energies have no correction.", "HSE06": 0.13, "HISS": 0.14, "r²SCAN": 0.11}, {"member": "a dangling bond on Si, backed by two Ge and one Si, at H116, 0.6 Å into the Si₀.₇₅Ge₀.₂₅ from interface 4, the lower (001) face of Si₀.₇₅Ge₀.₂₅ under SiO₂", "note": "The hybrids' values are single points on r²SCAN's path. In HSE06, HISS and r²SCAN throughout the step a carrier stays in the stack's own bands, or on atoms further from the site, so the reacting atoms have another charge than the cell's, and the energies have no correction.", "HSE06": 0.24, "HISS": 0.29, "r²SCAN": 0.23}], "agreement": {"margin": 0.05, "all methods": {"on_each_member's_sign": {"agree": 2, "disagree": 0, "too_close_to_tell": 1}, "on_each_pair's_order": {"agree": 3, "disagree": 0}}, "HISS against HSE06": {"on_each_member's_sign": {"agree": 2, "disagree": 0, "too_close_to_tell": 1}, "on_each_pair's_order": {"agree": 3, "disagree": 0}, "mean_difference": 0.03, "mean_absolute_difference_as_percent_of_the_mean_size": 23.1, "mean_absolute_difference_in_changes_between_members_as_percent_of_their_mean_size": 18.2}, "r²SCAN against HSE06": {"on_each_member's_sign": {"agree": 2, "disagree": 0, "too_close_to_tell": 1}, "on_each_pair's_order": {"agree": 3, "disagree": 0}, "mean_difference": -0.0167, "mean_absolute_difference_as_percent_of_the_mean_size": 12.8, "mean_absolute_difference_in_changes_between_members_as_percent_of_their_mean_size": 4.5}}}, {"quantity": "the barrier from the start, in eV", "methods_and_checks": ["Plane-wave PAW DFT, with waves that fade out about a cutoff of 510 eV and end at 561, the one k-point (¼, ¼, ¼) and 0.01 eV of Gaussian smearing. A learned potential proposed each route, and r²SCAN and HSE06 each relaxed its ends and its elastic band, unless a member's note says otherwise. The other hybrids are single points on HSE06's path, and the other functionals on r²SCAN's. Each member has its own lowest route, so the partner atoms can differ, as well as what the series changes. A route has a start and an end. Each is this route's own local minimum, with the reactants or the products side by side, and their lowest form can lie well under it. Against 10 measured activation energies of H₂'s reaction with dangling bonds and of the H's loss, with zero-point terms, HSE06 was 0.35 eV off on average (16% of their size). That missed our marks, but beat predicting no change between like cases. The others' mean misses were: HISS 0.36 eV (17%), r²SCAN 0.39 eV (18%). At the Si and Ge of a channel, its barriers counted from H₂ in the gas were on average 0.33 eV too low (21%), and its energies to free an H atom 0.48 eV too high (18%). Some of the measured barriers count from H₂ dissolved in the oxide, which could move that first error by 0.1 eV (6%) either way. Those are all in Si, SiGe, SiC or SiO₂, and no other material's, passivant's or step's energy was checked. For HfO₂/SiO₂ on Si₀.₇₅Ge₀.₂₅(001), the HSE06 barrier for holes from amorphous HfO₂ into amorphous SiO₂, as a mean over its interfaces, is 0.54 eV (53%) under the median of 2 laboratories' measurements. "], "members": [{"member": "a dangling bond on Si, backed by two Ge and one O, at H114, 0.4 Å into the Si₀.₇₅Ge₀.₂₅ from interface 4, the lower (001) face of Si₀.₇₅Ge₀.₂₅ under SiO₂", "note": "The hybrids' values are single points on r²SCAN's path. In HSE06, HISS and r²SCAN throughout the step a carrier stays in the stack's own bands, or on atoms further from the site, so the reacting atoms have another charge than the cell's, and the energies have no correction.", "HSE06": 1.98, "HISS": 2.18, "r²SCAN": 1.9}, {"member": "a dangling bond on Si, backed by two Ge and one Si, at H116, 0.6 Å into the Si₀.₇₅Ge₀.₂₅ from interface 4, the lower (001) face of Si₀.₇₅Ge₀.₂₅ under SiO₂", "note": "The hybrids' values are single points on r²SCAN's path. In HSE06, HISS and r²SCAN throughout the step a carrier stays in the stack's own bands, or on atoms further from the site, so the reacting atoms have another charge than the cell's, and the energies have no correction.", "HSE06": 1.56, "HISS": 1.73, "r²SCAN": 1.48}], "agreement": {"margin": 0.05, "all methods": {"on_each_member's_sign": {"agree": 2, "disagree": 0}, "on_each_pair's_order": {"agree": 1, "disagree": 0}}, "HISS against HSE06": {"on_each_member's_sign": {"agree": 2, "disagree": 0}, "on_each_pair's_order": {"agree": 1, "disagree": 0}, "mean_difference": 0.185, "mean_absolute_difference_as_percent_of_the_mean_size": 10.5, "mean_absolute_difference_in_changes_between_members_as_percent_of_their_mean_size": 7.1}, "r²SCAN against HSE06": {"on_each_member's_sign": {"agree": 2, "disagree": 0}, "on_each_pair's_order": {"agree": 1, "disagree": 0}, "mean_difference": -0.08, "mean_absolute_difference_as_percent_of_the_mean_size": 4.5, "mean_absolute_difference_in_changes_between_members_as_percent_of_their_mean_size": 0.0}}}, {"quantity": "the reaction energy, in eV", "methods_and_checks": ["Plane-wave PAW DFT, with waves that fade out about a cutoff of 510 eV and end at 561, the one k-point (¼, ¼, ¼) and 0.01 eV of Gaussian smearing. A learned potential proposed each route, and r²SCAN and HSE06 each relaxed its ends and its elastic band, unless a member's note says otherwise. The other hybrids are single points on HSE06's path, and the other functionals on r²SCAN's. Each member has its own lowest route, so the partner atoms can differ, as well as what the series changes. A route has a start and an end. Each is this route's own local minimum, with the reactants or the products side by side, and their lowest form can lie well under it. Against 10 measured activation energies of H₂'s reaction with dangling bonds and of the H's loss, with zero-point terms, HSE06 was 0.35 eV off on average (16% of their size). That missed our marks, but beat predicting no change between like cases. The others' mean misses were: HISS 0.36 eV (17%), r²SCAN 0.39 eV (18%). At the Si and Ge of a channel, its barriers counted from H₂ in the gas were on average 0.33 eV too low (21%), and its energies to free an H atom 0.48 eV too high (18%). Some of the measured barriers count from H₂ dissolved in the oxide, which could move that first error by 0.1 eV (6%) either way. Those are all in Si, SiGe, SiC or SiO₂, and no other material's, passivant's or step's energy was checked. For HfO₂/SiO₂ on Si₀.₇₅Ge₀.₂₅(001), the HSE06 barrier for holes from amorphous HfO₂ into amorphous SiO₂, as a mean over its interfaces, is 0.54 eV (53%) under the median of 2 laboratories' measurements. "], "members": [{"member": "a dangling bond on Si, backed by two Ge and one O, at H114, 0.4 Å into the Si₀.₇₅Ge₀.₂₅ from interface 4, the lower (001) face of Si₀.₇₅Ge₀.₂₅ under SiO₂", "note": "The hybrids' values are single points on r²SCAN's path. In HSE06, HISS and r²SCAN throughout the step a carrier stays in the stack's own bands, or on atoms further from the site, so the reacting atoms have another charge than the cell's, and the energies have no correction.", "HSE06": 1.85, "HISS": 2.04, "r²SCAN": 1.79}, {"member": "a dangling bond on Si, backed by two Ge and one Si, at H116, 0.6 Å into the Si₀.₇₅Ge₀.₂₅ from interface 4, the lower (001) face of Si₀.₇₅Ge₀.₂₅ under SiO₂", "note": "The hybrids' values are single points on r²SCAN's path. In HSE06, HISS and r²SCAN throughout the step a carrier stays in the stack's own bands, or on atoms further from the site, so the reacting atoms have another charge than the cell's, and the energies have no correction.", "HSE06": 1.32, "HISS": 1.45, "r²SCAN": 1.25}], "agreement": {"margin": 0.05, "all methods": {"on_each_member's_sign": {"agree": 2, "disagree": 0}, "on_each_pair's_order": {"agree": 1, "disagree": 0}}, "HISS against HSE06": {"on_each_member's_sign": {"agree": 2, "disagree": 0}, "on_each_pair's_order": {"agree": 1, "disagree": 0}, "mean_difference": 0.16, "mean_absolute_difference_as_percent_of_the_mean_size": 10.1, "mean_absolute_difference_in_changes_between_members_as_percent_of_their_mean_size": 11.3}, "r²SCAN against HSE06": {"on_each_member's_sign": {"agree": 2, "disagree": 0}, "on_each_pair's_order": {"agree": 1, "disagree": 0}, "mean_difference": -0.065, "mean_absolute_difference_as_percent_of_the_mean_size": 4.1, "mean_absolute_difference_in_changes_between_members_as_percent_of_their_mean_size": 1.9}}}]}